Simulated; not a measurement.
{"formula": "NaLiSb2S4", "space_group": "C2", "property": "spin–orbit splittings at the band edges", "method": {"name": "r²SCAN with spin–orbit coupling", "program": "dft", "known_error": "In our tests on 11 semiconductors with no atom heavier than tellurium, r²SCAN's split-off energies were typically 5% under the measured ones (in Carrier and Wei, arXiv:cond-mat/0403409), while its gaps are usually too narrow, and its spin splittings have had only one test against measurement (Sakano et al., arXiv:1205.3005)."}, "notes": ["The bands, and so the gap, were made self-consistent with spin–orbit coupling, with no atom moved.", "Coordinates of k are in the reciprocal axes of the conventional cell."], "caution": "The crystal's structure or ground state is in some doubt; see the notes after the results.", "values": {"r²SCAN_gap_without_the_coupling_eV": 0.92, "r²SCAN_gap_with_the_coupling_eV": 0.87, "valence_top_at": "zone-boundary point k = (0, 1, 0)", "conduction_bottom_at": "near k = (1, 0, −0.33)", "valence_spin_splitting_meV": 0, "valence_spin_splitting_coefficient_α_eV_Å": "under 0.05", "conduction_spin_splitting_meV": 75}, "structure": {"cell": {"a": 8.068, "b": 8.262, "c": 6.812, "beta": 125.37}, "sites": [["Na", "2a", 0, 0, 0], ["Li", "2b", 0, 0.242, 0.5], ["Sb", "2a", 0, 0.5354, 0], ["Sb", "2b", 0, 0.7415, 0.5], ["S", "4c", 0.2293, 0.5503, 0.4936], ["S", "4c", 0.2323, 0.7294, 0.0031]], "relaxed_in": "r²SCAN", "starting_structure": "a calculated one from the Open Quantum Materials Database"}, "ground_state": {"method": "r²SCAN", "program": "dft", "energy_above_hull_meV_per_atom": 14, "magnetic_order": "none"}, "notes_on_the_results": {"notes": ["Without the coupling, neither edge is a threefold level that lies clear of the other bands, so no split-off energy is given.", "Spins at the valence edge: the band's two branches lie within 1 meV of each other. Near the zone-boundary point k = (0, 1, 0) they have no splitting that is linear in k, or one with a coefficient under 0.05 eV Å. The fit gives about 0.048, which is too small to be resolved here.", "Spins at the conduction edge: the band's two branches lie 75 meV apart. The edge lies 0.189 Å⁻¹ from the zone-boundary point k = (1, 0, −0.5), where time reversal makes them meet, and 45 meV lower than the band there. The mean of the two branches is lower at the edge too, and without the coupling the edge already lies 0.13 Å⁻¹ from that point. So it has been moved by something besides the splitting, and no linear coefficient describes it. Close to that point the band's branches part by 2αk, with α of 0.42 eV Å along [1 0 −2] and 0.09 across it, which doesn't count as the edge's.", "The remaining notes are on the crystal's structure and ground state.", "Without spin–orbit coupling, a narrow gap in r²SCAN of a compound of Sb, Te, Hg or Tl can be too wide as well as too narrow."]}, "run_times": {"this_property": ["r²SCAN+SOC single point with band energies (8 atoms, 60 k-points, with a search for the band edges over many further k-points): 30 s on 16 vCPUs (Intel Xeon)."]}}